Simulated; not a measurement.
{"formula": "Sr2HfMoO6", "space_group": "P2_1/c", "property": "altermagnetism and spin splitting", "method": {"name": "r²SCAN+U (U = 2.7 eV on Mo)", "program": "dft", "known_error": "Its classing of a given order agreed with a second analysis for all 137 antiferromagnets in our tests, so it is as sure as the calculated order and structure."}, "notes": ["In the calculated order, spins are opposed in half of the Mo–Mo pairs at 5.71 Å and in all at 5.75 Å. The real crystal's pattern can be another.", "The values leave out spin–orbit coupling.", "The remaining notes are on the crystal's structure and ground state.", "The gap in r²SCAN+U may be too narrow, but a U on Mo or W can also open a gap in a crystal that is really a metal.", "r²SCAN+U can choose the wrong magnetic order, or give one to a crystal that really has none."], "structure": {"cell": {"a": 5.756, "b": 5.745, "c": 9.866, "beta": 125.54}, "sites": [["Sr", "4e", 0.2436, 0.0216, 0.7497], ["Hf", "2a", 0, 0, 0], ["Mo", "2d", 0.5, 0, 0.5], ["O", "4e", 0.186, 0.2262, 0.4643], ["O", "4e", 0.2468, 0.7295, 0.4672], ["O", "4e", 0.318, 0.0101, 0.2542]], "relaxed_in": "r²SCAN+U (U = 2.7 eV on Mo)", "starting_structure": "a calculated one from the Alexandria database"}, "values": {"is_altermagnet": false, "largest_spin_moment_within_a_sphere_μB": 1.08, "best_other_order_less_best_altermagnet_meV_per_magnetic_atom": null}, "ground_state": {"method": "r²SCAN+U", "program": "dft", "energy_above_hull_meV_per_atom": 7, "magnetic_order": "antiferromagnetic"}, "notes_on_the_results": {"notes": ["It isn't an altermagnet, since a translation takes one spin's atoms to the other's, which makes the two spins' bands the same at every k-point."]}}